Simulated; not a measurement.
{"formula": "BaCuTeF", "space_group": "P4/nmm", "property": "electronic permittivity and Born charges", "method": {"name": "HSE06 perturbation theory, with the ions held, on the structure from r²SCAN", "program": "dft", "known_error": "In our tests of HSE06 on 19 crystals without moments, the electronic permittivity was typically 2% from the measured one, and at worst 35% too low."}, "notes": ["The indices and the reflectance, at normal incidence, hold well below the gap and above the vibrations, and the polarisability is by Clausius and Mossotti's relation. A single permittivity is a mean over directions, and the single index and the reflectance follow from the mean electronic permittivity. The principal indices are listed lowest first, and the birefringence is their spread.", "Tensors have x along a and y in the plane of a and b, and a Born tensor is that of the atom at its site's listed position, with a row for each direction of the field.", "The values leave out spin–orbit coupling.", "The remaining notes are on the crystal's structure and ground state.", "r²SCAN puts Cu's and Ag's filled d levels too high, so such a compound's gap is typically 0.6 to 1.1 eV too narrow, and can close.", "With spin–orbit coupling a gap in r²SCAN is usually too narrow, so it needn't be nearer the real one than the gap without."], "caution": "Some of these results are doubtful; see the notes after them.", "structure": {"origin_choice": 2, "cell": {"a": 4.422, "c": 9.415}, "sites": [["Ba", "2c", 0.25, 0.25, 0.3433], ["Cu", "2a", 0.75, 0.25, 0], ["Te", "2c", 0.25, 0.25, 0.8401], ["F", "2b", 0.75, 0.25, 0.5]], "relaxed_in": "r²SCAN", "starting_structure": "a calculated one from the Materials Project"}, "values": {"electronic_permittivity": 5.67, "refractive_index": 2.38, "principal_refractive_indices": [2.102, 2.509, 2.509], "birefringence": 0.406, "reflectance_below_the_gap": 0.167, "electronic_polarisability_Å3_per_formula_unit": 13.4, "electronic_permittivity_tensor": [[6.29, 0, 0], [0, 6.29, 0], [0, 0, 4.42]], "born_charges_e": [{"site": "Ba", "mean": 3.03, "tensor": [[2.8, 0, 0], [0, 2.8, 0], [0, 0, 3.49]]}, {"site": "Cu", "mean": 0.83, "tensor": [[1.09, 0, 0], [0, 1.09, 0], [0, 0, 0.32]]}, {"site": "Te", "mean": -2.05, "tensor": [[-2.41, 0, 0], [0, -2.41, 0], [0, 0, -1.34]]}, {"site": "F", "mean": -1.81, "tensor": [[-1.48, 0, 0], [0, -1.48, 0], [0, 0, -2.46]]}]}, "ground_state": {"method": "r²SCAN", "program": "dft", "energy_above_hull_meV_per_atom": 0, "magnetic_order": "none"}, "notes_on_the_results": {"notes": ["Where the gap without exact exchange is narrow or closed, as it is here, HSE06's electronic permittivity can be far off.", "The structure's stability wasn't tested in HSE06. In r²SCAN a vibration at Γ is imaginary, at 26i cm⁻¹."]}, "run_times": {"this_property": ["HSE06 single point (8 atoms, 75 k-points): 14 s on 16 vCPUs (AMD EPYC).", "HSE06 DFPT permittivity and Born charges with their ground state (8 atoms, 75 k-points, 400-point k-mesh for the field's response in a reduced basis, 18-point k-mesh for the exact exchange in that response): 8.3 min on 32 vCPUs (AMD EPYC).", "Together these used 4.5 vCPU-hours."]}}